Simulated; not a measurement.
{"formula": "Sr6GaAl", "space_group": "I4/mmm", "property": "plasma frequency and Fermi velocity", "method": {"name": "r²SCAN", "program": "The DFT code and BoltzTraP2 26.3.1", "known_error": "In our tests on 28 metals, its plasma frequencies missed the measured ones by 13% in the median and were mostly too high, most of all in the magnets Fe and FeSn, at 1.7 and 2.6 times the measured."}, "notes": ["BoltzTraP2 interpolated the bands from 540 irreducible k-points. The sums over the Fermi surface are at 300 K, without spin–orbit coupling. The plasma frequency is Drude's, unscreened. All electrons are taken to have one mean free path λ, which isn't calculated. Correlations that make electrons heavier are left out.", "These are the figures of the magnetic order that is given, and can change much with that order."], "values": {"plasma_frequency_eV": 2.46, "rms_fermi_velocity_1e5_m_per_s": 5.46, "resistivity_times_mean_free_path_1e-16_ohm_m2": 48.5, "lowest_plasma_frequency_eV": 0.54, "highest_plasma_frequency_eV": 2.99, "resistivity_times_mean_free_path_along_best_axis_1e-16_ohm_m2": 33.4, "resistivity_times_mean_free_path_along_worst_axis_1e-16_ohm_m2": 493}, "structure": {"cell": {"a": 5.628, "c": 21.444}, "sites": [["Sr", "4e", 0, 0, 0.2506], ["Sr", "8g", 0, 0.5, 0.0891], ["Ga", "2a", 0, 0, 0], ["Al", "2b", 0, 0, 0.5]], "relaxed_in": "r²SCAN", "starting_structure": "a calculated one from the Alexandria database"}, "ground_state": {"method": "r²SCAN", "program": "dft", "energy_above_hull_meV_per_atom": null, "magnetic_order": "antiferromagnetic"}, "notes_on_the_results": {"notes": ["The plasma frequency is 2.99 eV in the ab plane and 0.54 along c, with a root mean square of 2.46. On their own k-mesh, these sums have 0.33 states per eV and atom at the Fermi level.", "The resistivity times λ is 33.4 × 10⁻¹⁶ Ω m² in the ab plane and 493 along c, with a harmonic mean of 48.5.", "The remaining notes are on the crystal's structure and ground state.", "The spin density's absolute value adds up to 2.83 μB per formula unit, and the moments within atomic spheres, without their signs, to 0.48. Before it's relaxed, this state lies 12.6 meV per atom below the one without spin. DFT often gives a metal weak moments that the real one lacks, so this one's may not be real.", "The energy above the hull has no value, since the competing phases weren't searched for spins that no one atom holds, which could lower them too."]}, "run_times": {"this_property": ["r²SCAN single point with band energies, 3 runs (16 atoms, 144 k-points, spin-polarised): from 1.8 min (bands at 24 k-points) to 3.6 min (bands at 90 k-points) on 4 vCPUs (Intel Xeon), summing to 8.8 min.", "r²SCAN single point with band energies, 6 runs (16 atoms, 144 k-points, spin-polarised): from 93 s (bands at 225 k-points) to 7.8 min (bands at 320 k-points) on 16 vCPUs (Intel Xeon), summing to 26 min.", "BoltzTraP2, band interpolation and Boltzmann transport, 5 runs (16 atoms, 22 bands): from 5 s (24 irreducible k-points) to 9 s (225 irreducible k-points) on 4 vCPUs, summing to 34 s.", "Together these used 7.5 vCPU-hours."]}}